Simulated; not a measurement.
{"material": "amorphous P₁O₂.₁₄N₀.₂₄ on monolayer MoS₂", "family": "amorphous insulators on monolayer channels", "design": {"channel": "MoS2", "host": "P", "guest": null, "share": 0.1, "nitrogen": 0.1}, "what": "one periodic stack of amorphous P₁O₂.₁₄N₀.₂₄ and monolayer MoS₂, with two interfaces", "formula": "Mo12H8N9O83P37S24", "method": "A stack is periodic, with one perfect trigonal prismatic sheet of 12 formula units between the two faces of a film of the insulator. The film was melted and quenched alone by the learned potential PET-MAD, with every mass set to 25 u, and four hydrogens on each face, which extra anions balance (two H₂O in an oxide). Restraints kept it within 21 Å, the anions apart, and each hydrogen on an anion near its face. That potential, with D3's dispersion, laid the sheet on the film and set the stack's height. Then r²SCAN+rVV10 relaxed its atoms for up to about eight steps at Γ, and r²SCAN at one other k-point lined up the sheet and the film's middle by the potentials at their atoms. The insulator's edges are medians over 4 cells of the glass alone, which PET-MAD quenched and r²SCAN relaxed. They are from PBE0 with 1/ε∞ of exact exchange, in one snapshot of PET-MAD's zero-point and 300 K vibrations. The sheet is cut from the 2H crystal, as r²SCAN+rVV10 relaxes that. Its edges are the free sheet's in HSE06, each moved as spin–orbit coupling moves r²SCAN's. The code is our DFT code, but for the crystal, the spin–orbit shifts and the glass's ε∞, which are VASP's.", "check_against_measurements": {"summary": "This method failed its check, against 20 barriers for holes by photoemission on MoS₂ and WS₂ of one or more layers. A change of insulator was 1.31 eV off (root mean square), where 0.5 was allowed and predicting no change gives 1.28. The values were 1.0 eV off, and the worst, one each of TiO₂ and ZnO, 2.5 eV. Three changes of channel on silica were 0.95 eV off, against 0.57. Six conduction edges by internal photoemission were from 0.4 eV too low to 1.4 eV too high. These figures are from before hydrogen was tethered to the anions in the melt. The channel's gap, which the barrier for electrons subtracts, is unchecked, as are the density, the permittivity and the bonds.", "properties": {}}, "caveats": ["The barriers rest on the dipoles of the film's faces, which the potential and the assumed amount of hydrogen set, and the standard errors leave that out. The potential feels no long-range field, and nothing keeps a film unpolarised. So a stack's barriers are for the film's middle, between faces whose own can differ by 2 eV. An insulator that is grown on a sheet may meet it quite differently, and its screening of the sheet's gap isn't included.", "A stack has a gap if r²SCAN gives it over 0.3 eV at its one k-point. The others are averaged in, and the mean is unsound if they are the majority.", "By our own rule, a cell is partly crystallised if its cations' strongest Bragg peak is over half a perfect crystal's. Glassy ones have 0.15 to 0.4 of it, and some lie between.", "The hybrid's gaps of these glasses can miss those of real films by about 2 eV either way. Silica's is 9.9 eV against a measured 8.9 (Afanas'ev and Stesmans, 2000).", "The quick quench leaves defects in some films, such as molecules of water, or silicon with under four anions."], "this_stack": {"electron_barrier_ev": 3.454, "hole_barrier_ev": 3.134, "r2scan_gap_at_one_k_point_ev": 2.124}, "mean_of_all_stacks": {"electron_barrier_ev": null, "hole_barrier_ev": null, "percent_with_a_gap": 43.75}, "partly_crystallised": false, "strongest_bragg_peak_of_the_cations": 0.178, "closest_pair_across_without_hydrogen": {"atoms": "S–O", "angstrom": 2.93}, "hydrogens_on_no_anion": 0, "oxygens_with_two_or_more_hydrogens": 0, "quench_ps": 15.6, "structure_from_learned_potential": {"lattice_angstrom": [[11.0, 0.0, 0.0], [-5.5, 9.526, 0.0], [0.0, 0.0, 29.601]], "sites_fractional": [["Mo", 0.1592, 0.6687, 0.0509], ["S", 0.8252, 0.3347, 0.9983], ["S", 0.8257, 0.3347, 0.1031], ["Mo", 0.3243, 0.001, 0.0515], ["S", 0.992, 0.6685, 0.9983], ["S", 0.9918, 0.6689, 0.1031], ["Mo", 0.1586, 0.1688, 0.0514], ["S", 0.8252, 0.835, 0.9983], ["S", 0.8258, 0.8364, 0.1034], ["Mo", 0.326, 0.5023, 0.0512], ["S", 0.993, 0.1683, 0.9983], ["S", 0.9915, 0.1684, 0.1035], ["Mo", 0.4921, 0.8351, 0.0512], ["S", 0.1599, 0.5022, 0.9985], ["S", 0.159, 0.5024, 0.1035], ["Mo", 0.4911, 0.336, 0.0519], ["S", 0.1592, 0.0031, 0.9987], ["S", 0.1577, 0.0016, 0.1039], ["Mo", 0.6586, 0.6692, 0.051], ["S", 0.3253, 0.3354, 0.9989], ["S", 0.3244, 0.3357, 0.1042], ["Mo", 0.8255, 0.0019, 0.0507], ["S", 0.4919, 0.6692, 0.9987], ["S", 0.4926, 0.6696, 0.1038], ["Mo", 0.6588, 0.1677, 0.0511], ["S", 0.326, 0.8358, 0.9986], ["S", 0.3251, 0.8345, 0.1037], ["Mo", 0.8252, 0.5014, 0.0508], ["S", 0.4915, 0.1708, 0.0002], ["S", 0.4915, 0.1676, 0.1037], ["Mo", 0.9918, 0.8357, 0.0509], ["S", 0.6578, 0.5012, 0.9987], ["S", 0.6592, 0.5028, 0.1035], ["Mo", 0.9927, 0.3347, 0.0507], ["S", 0.6582, 0.0014, 0.9984], ["S", 0.6593, 0.0017, 0.1035], ["N", 0.6787, 0.5132, 0.8309], ["N", 0.0905, 0.9637, 0.7293], ["O", 0.3218, 0.1844, 0.5807], ["O", 0.3594, 0.5822, 0.2135], ["O", 0.1914, 0.7177, 0.6877], ["P", 0.6907, 0.7747, 0.7233], ["O", 0.5978, 0.6068, 0.9036], ["O", 0.0706, 0.6432, 0.2049], ["P", 0.878, 0.5812, 0.7537], ["P", 0.3322, 0.4307, 0.4541], ["P", 0.5521, 0.4999, 0.8687], ["P", 0.8264, 0.7272, 0.4509], ["P", 0.0444, 0.309, 0.8167], ["O", 0.9796, 0.7857, 0.4719], ["P", 0.8327, 0.4057, 0.3062], ["P", 0.8193, 0.497, 0.843], ["O", 0.8769, 0.2379, 0.8137], ["O", 0.7343, 0.5897, 0.4789], ["P", 0.7743, 0.2031, 0.8568], ["O", 0.2455, 0.9605, 0.4756], ["O", 0.0536, 0.0306, 0.4853], ["O", 0.1771, 0.0822, 0.6517], ["O", 0.9426, 0.7742, 0.2091], ["P", 0.222, 0.2014, 0.2571], ["O", 0.7091, 0.3924, 0.2731], ["O", 0.5602, 0.7333, 0.691], ["O", 0.1382, 0.8013, 0.3607], ["P", 0.1371, 0.9315, 0.3634], ["O", 0.9572, 0.7344, 0.7749], ["O", 0.1329, 0.5329, 0.7497], ["O", 0.7253, 0.5375, 0.7484], ["O", 0.8365, 0.1892, 0.8986], ["P", 0.7399, 0.5367, 0.3778], ["P", 0.2186, 0.9767, 0.8604], ["O", 0.8836, 0.4924, 0.7944], ["O", 0.134, 0.8548, 0.893], ["O", 0.7592, 0.346, 0.8608], ["N", 0.0901, 0.4241, 0.2223], ["O", 0.4212, 0.0917, 0.2845], ["O", 0.7204, 0.5386, 0.2059], ["P", 0.0987, 0.8759, 0.7681], ["P", 0.6018, 0.4317, 0.465], ["N", 0.0838, 0.1914, 0.3565], ["O", 0.6271, 0.6813, 0.7692], ["P", 0.9904, 0.0718, 0.3242], ["N", 0.7586, 0.9001, 0.8929], ["O", 0.8531, 0.4041, 0.2067], ["O", 0.7797, 0.8278, 0.4456], ["O", 0.1742, 0.9159, 0.5902], ["O", 0.315, 0.1981, 0.7194], ["O", 0.5027, 0.1955, 0.7694], ["O", 0.2643, 0.481, 0.2918], ["O", 0.9424, 0.2122, 0.602], ["O", 0.487, 0.0878, 0.9112], ["O", 0.2651, 0.386, 0.4036], ["P", 0.0951, 0.5477, 0.7032], ["O", 0.0612, 0.0699, 0.5807], ["O", 0.574, 0.7178, 0.2953], ["O", 0.205, 0.8644, 0.259], ["O", 0.7059, 0.7599, 0.2113], ["O", 0.2081, 0.332, 0.5852], ["O", 0.8219, 0.2724, 0.3157], ["O", 0.4517, 0.4368, 0.5478], ["P", 0.4008, 0.1757, 0.3243], ["O", 0.8296, 0.499, 0.3462], ["P", 0.2193, 0.0537, 0.698], ["O", 0.9214, 0.6104, 0.8717], ["O", 0.0412, 0.3975, 0.385], ["O", 0.658, 0.4233, 0.6068], ["O", 0.0703, 0.1279, 0.2716], ["O", 0.3203, 0.545, 0.4736], ["P", 0.3628, 0.3499, 0.5841], ["P", 0.0078, 0.5017, 0.228], ["O", 0.3235, 0.2476, 0.2986], ["O", 0.5309, 0.2771, 0.345], ["O", 0.6732, 0.4228, 0.4146], ["O", 0.1239, 0.9426, 0.8155], ["O", 0.2154, 0.8347, 0.7623], ["O", 0.028, 0.2129, 0.5224], ["P", 0.2985, 0.8431, 0.7163], ["O", 0.4617, 0.8611, 0.887], ["O", 0.696, 0.9183, 0.7362], ["O", 0.8151, 0.7777, 0.7059], ["P", 0.4816, 0.274, 0.7334], ["O", 0.4818, 0.4119, 0.7549], ["O", 0.4136, 0.0123, 0.2056], ["O", 0.968, 0.52, 0.2791], ["O", 0.4779, 0.5163, 0.8247], ["O", 0.0286, 0.2122, 0.4393], ["O", 0.9418, 0.5644, 0.7114], ["O", 0.5607, 0.3114, 0.6898], ["O", 0.8533, 0.6697, 0.4033], ["N", 0.6262, 0.0853, 0.8389], ["O", 0.1096, 0.4273, 0.8475], ["N", 0.8594, 0.9135, 0.882], ["P", 0.4934, 0.0066, 0.8686], ["O", 0.7791, 0.6713, 0.2788], ["P", 0.186, 0.0507, 0.5976], ["P", 0.7992, 0.6999, 0.2282], ["O", 0.476, 0.3465, 0.8864], ["O", 0.0424, 0.9536, 0.3292], ["P", 0.5698, 0.8889, 0.6993], ["O", 0.8418, 0.0003, 0.3147], ["N", 0.4378, 0.8574, 0.7299], ["O", 0.067, 0.4622, 0.6634], ["O", 0.2568, 0.326, 0.2265], ["O", 0.0916, 0.9665, 0.4104], ["O", 0.4147, 0.389, 0.6333], ["N", 0.2657, 0.2799, 0.4794], ["O", 0.3085, 0.9773, 0.6909], ["O", 0.3498, 0.9654, 0.8423], ["O", 0.4929, 0.4726, 0.4432], ["P", 0.5952, 0.5309, 0.7854], ["P", 0.7099, 0.3973, 0.2198], ["P", 0.5866, 0.5909, 0.2969], ["O", 0.2574, 0.1051, 0.2282], ["O", 0.5897, 0.2767, 0.1991], ["P", 0.1098, 0.9377, 0.4623], ["P", 0.1048, 0.1929, 0.4802], ["O", 0.2914, 0.0696, 0.3581], ["O", 0.6069, 0.9794, 0.6603], ["P", 0.0518, 0.2124, 0.5756], ["P", 0.239, 0.4652, 0.2433], ["P", 0.6003, 0.4653, 0.6443], ["O", 0.0939, 0.2304, 0.7907], ["P", 0.3157, 0.0002, 0.2444], ["O", 0.643, 0.5744, 0.354], ["O", 0.2541, 0.1159, 0.8767], ["P", 0.1001, 0.3067, 0.3915], ["H", 0.6515, 0.7684, 0.2368], ["H", 0.0227, 0.7057, 0.2085], ["H", 0.4902, 0.1119, 0.2002], ["H", 0.3335, 0.5836, 0.1824], ["H", 0.0556, 0.7605, 0.8829], ["H", 0.5054, 0.1831, 0.9062], ["H", 0.545, 0.8537, 0.8927], ["H", 0.3818, 0.2673, 0.8762]]}, "structure_after_r2scan": {"lattice_angstrom": [[11.0, 0.0, 0.0], [-5.5, 9.526, 0.0], [0.0, 0.0, 29.601]], "sites_fractional": [["Mo", 0.1282, 0.6867, 0.0484], ["S", 0.7949, 0.3532, 0.9955], ["S", 0.7949, 0.3543, 0.1007], ["Mo", 0.2944, 0.0198, 0.0482], ["S", 0.9619, 0.6877, 0.9956], ["S", 0.9614, 0.6863, 0.101], ["Mo", 0.1285, 0.1872, 0.0488], ["S", 0.7951, 0.8545, 0.9962], ["S", 0.7956, 0.8531, 0.1018], ["Mo", 0.2951, 0.5206, 0.0485], ["S", 0.9618, 0.1862, 0.9961], ["S", 0.963, 0.1885, 0.1019], ["Mo", 0.4618, 0.8539, 0.0492], ["S", 0.1283, 0.5199, 0.9955], ["S", 0.1283, 0.5202, 0.1011], ["Mo", 0.4618, 0.3545, 0.0482], ["S", 0.1274, 0.0204, 0.9958], ["S", 0.1287, 0.0201, 0.1014], ["Mo", 0.6284, 0.6875, 0.0488], ["S", 0.2942, 0.3538, 0.9957], ["S", 0.2957, 0.3543, 0.1014], ["Mo", 0.7964, 0.0208, 0.0496], ["S", 0.4619, 0.6882, 0.9961], ["S", 0.4614, 0.6868, 0.1018], ["Mo", 0.6285, 0.1869, 0.0486], ["S", 0.2956, 0.8531, 0.9959], ["S", 0.2935, 0.8533, 0.1013], ["Mo", 0.7947, 0.5205, 0.0481], ["S", 0.4624, 0.188, 0.9958], ["S", 0.4603, 0.1866, 0.1007], ["Mo", 0.9617, 0.8537, 0.0487], ["S", 0.6285, 0.5217, 0.9955], ["S", 0.6282, 0.5202, 0.101], ["Mo", 0.9619, 0.3534, 0.0484], ["S", 0.6311, 0.0195, 0.9971], ["S", 0.6286, 0.0213, 0.1021], ["N", 0.6634, 0.5262, 0.8332], ["N", 0.1183, 0.0041, 0.7344], ["O", 0.3546, 0.1681, 0.5894], ["O", 0.3656, 0.5405, 0.2113], ["O", 0.2108, 0.7011, 0.7032], ["P", 0.6951, 0.8021, 0.7282], ["O", 0.5805, 0.6564, 0.893], ["O", 0.0636, 0.6042, 0.2025], ["P", 0.8871, 0.6275, 0.7637], ["P", 0.3361, 0.4011, 0.4536], ["P", 0.5334, 0.5281, 0.867], ["P", 0.8146, 0.6976, 0.448], ["P", 0.072, 0.4007, 0.8098], ["O", 0.966, 0.7609, 0.4711], ["P", 0.8338, 0.3744, 0.305], ["P", 0.8104, 0.5271, 0.8516], ["O", 0.8952, 0.3029, 0.8093], ["O", 0.7265, 0.5595, 0.476], ["P", 0.8007, 0.2442, 0.8529], ["O", 0.2224, 0.9378, 0.4878], ["O", 0.0294, 0.0065, 0.4805], ["O", 0.1728, 0.0596, 0.6506], ["O", 0.9529, 0.7486, 0.2123], ["P", 0.2194, 0.1642, 0.2589], ["O", 0.7121, 0.3625, 0.2713], ["O", 0.5776, 0.7874, 0.6939], ["O", 0.1368, 0.768, 0.3636], ["P", 0.1455, 0.9029, 0.3655], ["O", 0.9597, 0.7839, 0.7824], ["O", 0.0955, 0.52, 0.7648], ["O", 0.735, 0.5679, 0.7527], ["O", 0.8653, 0.2227, 0.8928], ["P", 0.7414, 0.5081, 0.3752], ["P", 0.2483, 0.9918, 0.8639], ["O", 0.8952, 0.5457, 0.8047], ["O", 0.1644, 0.8472, 0.8856], ["O", 0.7683, 0.3781, 0.8658], ["N", 0.0942, 0.3902, 0.2203], ["O", 0.424, 0.059, 0.2845], ["O", 0.7384, 0.5119, 0.2037], ["P", 0.1126, 0.9132, 0.7743], ["P", 0.6032, 0.3964, 0.4619], ["N", 0.0866, 0.1648, 0.3602], ["O", 0.6126, 0.6883, 0.7679], ["P", 0.9953, 0.0438, 0.3274], ["N", 0.8124, 0.9333, 0.8727], ["O", 0.8532, 0.3605, 0.2066], ["O", 0.7635, 0.7944, 0.4418], ["O", 0.204, 0.8985, 0.5952], ["O", 0.3507, 0.2126, 0.7049], ["O", 0.5231, 0.206, 0.7609], ["O", 0.2684, 0.443, 0.2896], ["O", 0.9931, 0.1971, 0.6078], ["O", 0.5032, 0.0391, 0.9126], ["O", 0.2659, 0.3734, 0.4038], ["P", 0.0753, 0.5498, 0.7163], ["O", 0.0997, 0.0555, 0.5726], ["O", 0.5723, 0.6814, 0.2937], ["O", 0.2172, 0.8236, 0.2586], ["O", 0.7125, 0.7262, 0.21], ["O", 0.2431, 0.3161, 0.5755], ["O", 0.8169, 0.24, 0.3168], ["O", 0.4858, 0.3923, 0.541], ["P", 0.4061, 0.1428, 0.3247], ["O", 0.8338, 0.4755, 0.3435], ["P", 0.234, 0.0612, 0.6971], ["O", 0.8931, 0.6441, 0.8821], ["O", 0.0458, 0.3809, 0.379], ["O", 0.7174, 0.5153, 0.6114], ["O", 0.0688, 0.1029, 0.2746], ["O", 0.3372, 0.5161, 0.478], ["P", 0.3962, 0.3319, 0.5799], ["P", 0.009, 0.4651, 0.2264], ["O", 0.3203, 0.2087, 0.3005], ["O", 0.5376, 0.2487, 0.3435], ["O", 0.679, 0.3939, 0.4119], ["O", 0.1555, 0.9887, 0.82], ["O", 0.2037, 0.8395, 0.7681], ["O", 0.0345, 0.1962, 0.5233], ["P", 0.301, 0.8463, 0.7269], ["O", 0.4831, 0.8561, 0.8596], ["O", 0.7036, 0.9403, 0.7493], ["O", 0.8228, 0.809, 0.7121], ["P", 0.5106, 0.2944, 0.7267], ["O", 0.4904, 0.4174, 0.7522], ["O", 0.4156, 0.9871, 0.2046], ["O", 0.9711, 0.4838, 0.2777], ["O", 0.4594, 0.518, 0.8195], ["O", 0.0269, 0.2106, 0.4404], ["O", 0.966, 0.6167, 0.7235], ["O", 0.6054, 0.3584, 0.6872], ["O", 0.8497, 0.6436, 0.4011], ["N", 0.6501, 0.1239, 0.8366], ["O", 0.1135, 0.4965, 0.8483], ["N", 0.9162, 0.9447, 0.8778], ["P", 0.5201, 0.0118, 0.8617], ["O", 0.7785, 0.6351, 0.2784], ["P", 0.211, 0.0322, 0.5984], ["P", 0.8061, 0.6685, 0.2284], ["O", 0.4575, 0.3915, 0.894], ["O", 0.0586, 0.9342, 0.3306], ["P", 0.5837, 0.933, 0.714], ["O", 0.8452, 0.9647, 0.3204], ["N", 0.4438, 0.878, 0.7439], ["O", 0.0307, 0.4532, 0.6791], ["O", 0.2564, 0.2849, 0.226], ["O", 0.1048, 0.9445, 0.4122], ["O", 0.446, 0.4023, 0.6265], ["N", 0.2599, 0.2448, 0.4761], ["O", 0.2991, 0.9595, 0.6936], ["O", 0.3773, 0.9936, 0.8394], ["O", 0.4897, 0.4303, 0.4394], ["P", 0.5871, 0.5396, 0.7848], ["P", 0.7148, 0.3653, 0.2181], ["P", 0.5832, 0.554, 0.2952], ["O", 0.2443, 0.0579, 0.2319], ["O", 0.5904, 0.2504, 0.1971], ["P", 0.0967, 0.9139, 0.4648], ["P", 0.0987, 0.1717, 0.4778], ["O", 0.3037, 0.0344, 0.3597], ["O", 0.6236, 0.0464, 0.6822], ["P", 0.0845, 0.1958, 0.5733], ["P", 0.2422, 0.4275, 0.2411], ["P", 0.6219, 0.516, 0.6454], ["O", 0.1286, 0.3153, 0.7922], ["P", 0.3193, 0.964, 0.2449], ["O", 0.6389, 0.5393, 0.3519], ["O", 0.2863, 0.1195, 0.8892], ["P", 0.1022, 0.2904, 0.3901], ["H", 0.6563, 0.7356, 0.2343], ["H", 0.0209, 0.6726, 0.208], ["H", 0.49, 0.088, 0.1991], ["H", 0.3376, 0.5577, 0.182], ["H", 0.0607, 0.7801, 0.8858], ["H", 0.5285, 0.1342, 0.9212], ["H", 0.5474, 0.8271, 0.8713], ["H", 0.388, 0.2944, 0.8841]]}, "definitions": "The barrier for holes is the channel's valence edge less the insulator's, and that for electrons is the insulator's conduction edge less the channel's. By our own rule, the glass's valence edge passes over one filled level for every 20 anions, which in oxides usually puts it 0.2 to 0.7 eV under the highest, and with nitrogen can put it further. Its conduction edge passes over up to as many empty levels that are spread over fewer than ten atoms.", "notes_on_the_results": {"why_null": "Most of this design's stacks have no gap, so charge can cross their interfaces and pin the line-up. The mean barriers are left null, as are those of each stack with no gap."}, "run_times": ["r²SCAN and HSE06 on the channel in our DFT code, 2 runs (3 to 12 atoms): 8 to 30 s each on 16 vCPUs (AMD EPYC, Intel Xeon).", "melt, quench and vibrations of the glass with PET-MAD, 6 runs (115 atoms): 1,892 to 2,780 s each on 4 vCPUs (AMD EPYC).", "r²SCAN relaxation of the glass in our DFT code, 4 runs (115 atoms): 360 to 850 s each on 16 vCPUs (AMD EPYC, Intel Xeon).", "levels of the glass in our DFT code, once with HSE06 and twice with dielectric-dependent PBE0, 4 runs (115 atoms): 270 to 405 s each on 16 vCPUs (AMD EPYC).", "r²SCAN relaxation of the glass in our DFT code, with no result, 2 runs: 661 to 1,967 s each on 16 vCPUs (AMD EPYC).", "melt and quench of the film with PET-MAD, 16 runs (137 atoms): 954 to 2,561 s each on 4 vCPUs (AMD EPYC, Intel Xeon).", "relaxation of the sheet on the film with PET-MAD and D3, 16 runs (173 atoms): 569 to 816 s each on 4 vCPUs (AMD EPYC).", "r²SCAN+rVV10 relaxation of the stack in our DFT code, 16 runs (173 atoms): 70 to 200 s each on 16 vCPUs (AMD EPYC, Intel Xeon)."]}